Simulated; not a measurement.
{"material": "amorphous SnTiO₄ on GaN", "family": "amorphous insulators on GaN and silicon carbide", "design": {"channel": "GaN", "host": "Ti", "guest": "Sn", "share": 0.5, "nitrogen": 0}, "what": "one periodic stack of amorphous SnTiO₄ and GaN(0001), with two interfaces", "formula": "Ga120Sn19Ti19H18N120O85", "method": "Quenched from the melt with the learned potential PET-MAD, and partly relaxed in r²SCAN with the channel's inner planes held. The barriers use this stack's line-up, HSE06 edges for the channel, and dielectric-dependent PBE0 edges for the vibrating glass. The channel is two mirrored halves, whose backs are capped with hydrogen and face each other across a gap.", "check_against_measurements": {"summary": "Barriers for holes were compared with 18 photoemission values from three groups, mostly of simple oxides on GaN. A change of insulator within one group's values was 0.63 eV off, against 1.03 eV for predicting no change, but among the metal oxides alone it was hardly better than predicting no change. Barriers for electrons failed the same check (1.6 eV off, no better than no change), and oxynitrides, the interface's own dipole and the other properties are unchecked.", "properties": {"barrier for holes": {"bar": "missed, with an error in a change of 0.63 eV, where 0.5 was allowed and predicting no change gives 1.03", "least_change_taken_as_resolved": "0.65 eV"}}, "failed": {"barrier for electrons": "an error in a change of 1.63 eV, against a bar of 0.50 and 1.60 for predicting no change"}}, "known_limit": "Against 12 measured cases on GaN and SiC, ten of this method's conduction edges were within about 0.8 eV, as often high as low. MgO's was about 3 eV too low, and that of an oxide of Al and Ti 1.5 eV too high. So a change in the barrier for electrons between insulators was no better than predicting none.", "caveats": ["By our own rule, a cell is partly crystallised if its cations' strongest Bragg peak is over half a perfect crystal's. Glassy ones have 0.15 to 0.4 of it, and some lie between.", "The hybrid's gaps of these glasses can miss those of real films by about 2 eV either way. Silica's is 9.9 eV against a measured 8.9 (Afanas'ev and Stesmans, 2000), and MgO's barriers on GaN are 2.3 eV for holes and 0.1 for electrons, against a measured 1.2 and 2.8 (Supardan and colleagues, 2019)."], "against_photoemission": "This very pair wasn't compared. In the check's TiO₂ on GaN, the insulator's conduction edge over the channel's valence edge is 0.53 eV above one group's measured value, and the barrier for holes is 0.34 eV above one group's measured value. This design may miss by another amount.", "quench_ps": 13.8, "partly_crystallised": false, "strongest_bragg_peak_of_the_cations": 0.233, "barriers_ev": {"electrons": 0.527, "holes": 0.802}, "r2scan_gap_at_one_k_point_ev": 2.347, "largest_force_left_ev_angstrom": 0.094, "structure_from_learned_potential": {"lattice_angstrom": [[9.567, 5.524, 0.0], [-9.567, 5.524, 0.0], [0.0, 0.0, 46.403]], "sites_fractional": [["Ga", 0.997, 0.501, 0.6067], ["Ga", 0.1604, 0.833, 0.6028], ["Ga", 0.995, 0.9997, 0.6028], ["Ga", 0.164, 0.3335, 0.6036], ["Ga", 0.3311, 0.6667, 0.6069], ["Ga", 0.3267, 0.1638, 0.6031], ["Ga", 0.4981, 0.4998, 0.605], ["Ga", 0.6656, 0.8329, 0.6047], ["Ga", 0.4936, 0.9967, 0.6064], ["Ga", 0.66, 0.3297, 0.6052], ["Ga", 0.8296, 0.6667, 0.6037], ["Ga", 0.8268, 0.1637, 0.605], ["N", 0.1649, 0.6665, 0.5914], ["N", 0.33, 0.9984, 0.5907], ["N", 0.1629, 0.1657, 0.5895], ["N", 0.3325, 0.501, 0.5914], ["N", 0.4984, 0.8336, 0.5919], ["N", 0.4948, 0.3317, 0.5908], ["N", 0.6623, 0.6648, 0.5906], ["N", 0.829, 0.0003, 0.5898], ["N", 0.6598, 0.1638, 0.5913], ["N", 0.8276, 0.4966, 0.5916], ["N", 0.9942, 0.8327, 0.5895], ["N", 0.9948, 0.333, 0.5919], ["Ga", 0.1668, 0.666, 0.5492], ["Ga", 0.3337, 0.9999, 0.5486], ["Ga", 0.1663, 0.1666, 0.5481], ["Ga", 0.3339, 0.5008, 0.5492], ["Ga", 0.4998, 0.8335, 0.5496], ["Ga", 0.4998, 0.3335, 0.5488], ["Ga", 0.6661, 0.6666, 0.5487], ["Ga", 0.8325, 0.0001, 0.5484], ["Ga", 0.6655, 0.166, 0.5492], ["Ga", 0.8328, 0.4992, 0.5493], ["Ga", 0.9991, 0.8333, 0.548], ["Ga", 0.9988, 0.3333, 0.5494], ["N", 0.0, 0.5, 0.5349], ["N", 0.1667, 0.8333, 0.5349], ["N", 0.0, 0.0, 0.5349], ["N", 0.1667, 0.3333, 0.5349], ["N", 0.3333, 0.6667, 0.5349], ["N", 0.3333, 0.1667, 0.5349], ["N", 0.5, 0.5, 0.5349], ["N", 0.6667, 0.8333, 0.5349], ["N", 0.5, 0.0, 0.5349], ["N", 0.6667, 0.3333, 0.5349], ["N", 0.8333, 0.6667, 0.5349], ["N", 0.8333, 0.1667, 0.5349], ["Ga", 0.0, 0.5, 0.4927], ["Ga", 0.1667, 0.8333, 0.4927], ["Ga", 0.0, 0.0, 0.4927], ["Ga", 0.1667, 0.3333, 0.4927], ["Ga", 0.3333, 0.6667, 0.4927], ["Ga", 0.3333, 0.1667, 0.4927], ["Ga", 0.5, 0.5, 0.4927], ["Ga", 0.6667, 0.8333, 0.4927], ["Ga", 0.5, 0.0, 0.4927], ["Ga", 0.6667, 0.3333, 0.4927], ["Ga", 0.8333, 0.6667, 0.4927], ["Ga", 0.8333, 0.1667, 0.4927], ["N", 0.1667, 0.6667, 0.4789], ["N", 0.3333, 1.0, 0.4789], ["N", 0.1667, 0.1667, 0.4789], ["N", 0.3333, 0.5, 0.4789], ["N", 0.5, 0.8333, 0.4789], ["N", 0.5, 0.3333, 0.4789], ["N", 0.6667, 0.6667, 0.4789], ["N", 0.8333, 1.0, 0.4789], ["N", 0.6667, 0.1667, 0.4789], ["N", 0.8333, 0.5, 0.4789], ["N", 0.0, 0.8333, 0.4789], ["N", 1.0, 0.3333, 0.4789], ["Ga", 0.1667, 0.6667, 0.4367], ["Ga", 0.3333, 1.0, 0.4367], ["Ga", 0.1667, 0.1667, 0.4367], ["Ga", 0.3333, 0.5, 0.4367], ["Ga", 0.5, 0.8333, 0.4367], ["Ga", 0.5, 0.3333, 0.4367], ["Ga", 0.6667, 0.6667, 0.4367], ["Ga", 0.8333, 1.0, 0.4367], ["Ga", 0.6667, 0.1667, 0.4367], ["Ga", 0.8333, 0.5, 0.4367], ["Ga", 0.0, 0.8333, 0.4367], ["Ga", 1.0, 0.3333, 0.4367], ["N", 0.0, 0.5, 0.4229], ["N", 0.1667, 0.8333, 0.4229], ["N", 0.0, 0.0, 0.4229], ["N", 0.1667, 0.3333, 0.4229], ["N", 0.3333, 0.6667, 0.4229], ["N", 0.3333, 0.1667, 0.4229], ["N", 0.5, 0.5, 0.4229], ["N", 0.6667, 0.8333, 0.4229], ["N", 0.5, 0.0, 0.4229], ["N", 0.6667, 0.3333, 0.4229], ["N", 0.8333, 0.6667, 0.4229], ["N", 0.8333, 0.1667, 0.4229], ["Ga", 0.0, 0.5, 0.3808], ["Ga", 0.1667, 0.8333, 0.3808], ["Ga", 0.0, 0.0, 0.3808], ["Ga", 0.1667, 0.3333, 0.3808], ["Ga", 0.3333, 0.6667, 0.3808], ["Ga", 0.3333, 0.1667, 0.3808], ["Ga", 0.5, 0.5, 0.3808], ["Ga", 0.6667, 0.8333, 0.3808], ["Ga", 0.5, 0.0, 0.3808], ["Ga", 0.6667, 0.3333, 0.3808], ["Ga", 0.8333, 0.6667, 0.3808], ["Ga", 0.8333, 0.1667, 0.3808], ["N", 0.1667, 0.6667, 0.367], ["N", 0.3333, 1.0, 0.367], ["N", 0.1667, 0.1667, 0.367], ["N", 0.3333, 0.5, 0.367], ["N", 0.5, 0.8333, 0.367], ["N", 0.5, 0.3333, 0.367], ["N", 0.6667, 0.6667, 0.367], ["N", 0.8333, 1.0, 0.367], ["N", 0.6667, 0.1667, 0.367], ["N", 0.8333, 0.5, 0.367], ["N", 0.0, 0.8333, 0.367], ["N", 1.0, 0.3333, 0.367], ["H", 0.3333, 1.0, 0.345], ["H", 0.1667, 0.1667, 0.345], ["H", 0.3333, 0.5, 0.345], ["H", 0.5, 0.8333, 0.345], ["H", 0.6667, 0.6667, 0.345], ["H", 0.6667, 0.1667, 0.345], ["H", 0.8333, 0.5, 0.345], ["H", 0.0, 0.8333, 0.345], ["H", 1.0, 0.3333, 0.345], ["Ga", 0.999, 0.4962, 0.0005], ["Ga", 0.1685, 0.8316, 0.9984], ["Ga", 0.0063, 0.9981, 0.0001], ["Ga", 0.1673, 0.3319, 0.0002], ["Ga", 0.3346, 0.6628, 0.9992], ["Ga", 0.3368, 0.1655, 0.9993], ["Ga", 0.5018, 0.4999, 0.0011], ["Ga", 0.6684, 0.8324, 0.0041], ["Ga", 0.5014, 0.996, 0.9996], ["Ga", 0.6666, 0.329, 0.0005], ["Ga", 0.8356, 0.6645, 0.0016], ["Ga", 0.8342, 0.1631, 0.9997], ["N", 0.1673, 0.6641, 0.0128], ["N", 0.3356, 0.9983, 0.0135], ["N", 0.1716, 0.168, 0.0138], ["N", 0.3338, 0.4984, 0.0141], ["N", 0.4978, 0.8294, 0.0145], ["N", 0.5015, 0.3321, 0.0135], ["N", 0.6689, 0.6645, 0.0152], ["N", 0.84, 0.0006, 0.0142], ["N", 0.6675, 0.163, 0.0137], ["N", 0.8322, 0.4957, 0.0144], ["N", 0.0029, 0.8297, 0.0142], ["N", 0.9994, 0.3299, 0.0139], ["Ga", 0.167, 0.6668, 0.0553], ["Ga", 0.3334, 0.9997, 0.0555], ["Ga", 0.1678, 0.1672, 0.0557], ["Ga", 0.3333, 0.5002, 0.0559], ["Ga", 0.4987, 0.8327, 0.0562], ["Ga", 0.5, 0.3329, 0.0558], ["Ga", 0.667, 0.6658, 0.0567], ["Ga", 0.8354, 0.0011, 0.0562], ["Ga", 0.6668, 0.166, 0.0558], ["Ga", 0.8332, 0.4993, 0.0562], ["Ga", 0.0009, 0.833, 0.0559], ["Ga", 1.0, 0.3328, 0.0558], ["N", 0.0, 0.5, 0.0698], ["N", 0.1667, 0.8333, 0.0698], ["N", 0.0, 0.0, 0.0698], ["N", 0.1667, 0.3333, 0.0698], ["N", 0.3333, 0.6667, 0.0698], ["N", 0.3333, 0.1667, 0.0698], ["N", 0.5, 0.5, 0.0698], ["N", 0.6667, 0.8333, 0.0698], ["N", 0.5, 0.0, 0.0698], ["N", 0.6667, 0.3333, 0.0698], ["N", 0.8333, 0.6667, 0.0698], ["N", 0.8333, 0.1667, 0.0698], ["Ga", 0.0, 0.5, 0.1119], ["Ga", 0.1667, 0.8333, 0.1119], ["Ga", 0.0, 0.0, 0.1119], ["Ga", 0.1667, 0.3333, 0.1119], ["Ga", 0.3333, 0.6667, 0.1119], ["Ga", 0.3333, 0.1667, 0.1119], ["Ga", 0.5, 0.5, 0.1119], ["Ga", 0.6667, 0.8333, 0.1119], ["Ga", 0.5, 0.0, 0.1119], ["Ga", 0.6667, 0.3333, 0.1119], ["Ga", 0.8333, 0.6667, 0.1119], ["Ga", 0.8333, 0.1667, 0.1119], ["N", 0.1667, 0.6667, 0.1257], ["N", 0.3333, 1.0, 0.1257], ["N", 0.1667, 0.1667, 0.1257], ["N", 0.3333, 0.5, 0.1257], ["N", 0.5, 0.8333, 0.1257], ["N", 0.5, 0.3333, 0.1257], ["N", 0.6667, 0.6667, 0.1257], ["N", 0.8333, 1.0, 0.1257], ["N", 0.6667, 0.1667, 0.1257], ["N", 0.8333, 0.5, 0.1257], ["N", 0.0, 0.8333, 0.1257], ["N", 1.0, 0.3333, 0.1257], ["Ga", 0.1667, 0.6667, 0.1679], ["Ga", 0.3333, 1.0, 0.1679], ["Ga", 0.1667, 0.1667, 0.1679], ["Ga", 0.3333, 0.5, 0.1679], ["Ga", 0.5, 0.8333, 0.1679], ["Ga", 0.5, 0.3333, 0.1679], ["Ga", 0.6667, 0.6667, 0.1679], ["Ga", 0.8333, 1.0, 0.1679], ["Ga", 0.6667, 0.1667, 0.1679], ["Ga", 0.8333, 0.5, 0.1679], ["Ga", 0.0, 0.8333, 0.1679], ["Ga", 1.0, 0.3333, 0.1679], ["N", 0.0, 0.5, 0.1817], ["N", 0.1667, 0.8333, 0.1817], ["N", 0.0, 0.0, 0.1817], ["N", 0.1667, 0.3333, 0.1817], ["N", 0.3333, 0.6667, 0.1817], ["N", 0.3333, 0.1667, 0.1817], ["N", 0.5, 0.5, 0.1817], ["N", 0.6667, 0.8333, 0.1817], ["N", 0.5, 0.0, 0.1817], ["N", 0.6667, 0.3333, 0.1817], ["N", 0.8333, 0.6667, 0.1817], ["N", 0.8333, 0.1667, 0.1817], ["Ga", 0.0, 0.5, 0.2239], ["Ga", 0.1667, 0.8333, 0.2239], ["Ga", 0.0, 0.0, 0.2239], ["Ga", 0.1667, 0.3333, 0.2239], ["Ga", 0.3333, 0.6667, 0.2239], ["Ga", 0.3333, 0.1667, 0.2239], ["Ga", 0.5, 0.5, 0.2239], ["Ga", 0.6667, 0.8333, 0.2239], ["Ga", 0.5, 0.0, 0.2239], ["Ga", 0.6667, 0.3333, 0.2239], ["Ga", 0.8333, 0.6667, 0.2239], ["Ga", 0.8333, 0.1667, 0.2239], ["N", 0.1667, 0.6667, 0.2377], ["N", 0.3333, 1.0, 0.2377], ["N", 0.1667, 0.1667, 0.2377], ["N", 0.3333, 0.5, 0.2377], ["N", 0.5, 0.8333, 0.2377], ["N", 0.5, 0.3333, 0.2377], ["N", 0.6667, 0.6667, 0.2377], ["N", 0.8333, 1.0, 0.2377], ["N", 0.6667, 0.1667, 0.2377], ["N", 0.8333, 0.5, 0.2377], ["N", 0.0, 0.8333, 0.2377], ["N", 1.0, 0.3333, 0.2377], ["H", 0.3333, 1.0, 0.2597], ["H", 0.1667, 0.1667, 0.2597], ["H", 0.3333, 0.5, 0.2597], ["H", 0.5, 0.8333, 0.2597], ["H", 0.6667, 0.6667, 0.2597], ["H", 0.6667, 0.1667, 0.2597], ["H", 0.8333, 0.5, 0.2597], ["H", 0.0, 0.8333, 0.2597], ["H", 1.0, 0.3333, 0.2597], ["O", 0.8432, 0.6757, 0.6436], ["O", 0.0004, 0.1359, 0.6894], ["O", 0.5956, 0.1532, 0.8051], ["O", 0.5884, 0.598, 0.8609], ["O", 0.5094, 0.8439, 0.9126], ["O", 0.4485, 0.0273, 0.8535], ["Sn", 0.006, 0.67, 0.667], ["O", 0.517, 0.6083, 0.9118], ["O", 0.8817, 0.6747, 0.8418], ["O", 0.0605, 0.999, 0.963], ["Sn", 0.1058, 0.3348, 0.8221], ["O", 0.1893, 0.691, 0.9071], ["Ti", 0.801, 0.4693, 0.9393], ["O", 0.0184, 0.2437, 0.7424], ["O", 0.1777, 0.7681, 0.8514], ["Sn", 0.6236, 0.0627, 0.8695], ["Sn", 0.6398, 0.1425, 0.6714], ["O", 0.4675, 0.9904, 0.6468], ["Sn", 0.3359, 0.4916, 0.9353], ["Ti", 0.5474, 0.4503, 0.8909], ["Ti", 0.1967, 0.0186, 0.9391], ["O", 0.204, 0.7662, 0.687], ["O", 0.0815, 0.6634, 0.7936], ["O", 0.6713, 0.726, 0.7508], ["O", 0.1881, 0.2405, 0.8002], ["O", 0.7655, 0.2896, 0.7638], ["O", 0.5548, 0.2711, 0.7442], ["O", 0.6869, 0.0022, 0.69], ["O", 0.5623, 0.4421, 0.8024], ["Sn", 0.755, 0.4256, 0.7213], ["O", 0.7547, 0.8566, 0.9125], ["O", 0.9639, 0.4733, 0.9612], ["O", 0.965, 0.3405, 0.7973], ["O", 0.4571, 0.1398, 0.6893], ["O", 0.7838, 0.4376, 0.814], ["O", 0.6632, 0.4234, 0.8627], ["Ti", 0.5119, 0.1572, 0.932], ["O", 0.7813, 0.2317, 0.8543], ["Sn", 0.9864, 0.3348, 0.9342], ["Sn", 0.0627, 0.7932, 0.8215], ["O", 0.3568, 0.1592, 0.9592], ["O", 0.1192, 0.2497, 0.8575], ["O", 0.3329, 0.6578, 0.9585], ["Sn", 0.6937, 0.6624, 0.6716], ["O", 0.5351, 0.4898, 0.6449], ["Ti", 0.1489, 0.178, 0.6636], ["O", 0.3746, 0.6738, 0.8695], ["O", 0.8215, 0.6455, 0.9619], ["O", 0.9726, 0.4915, 0.7359], ["Ti", 0.5998, 0.2965, 0.7849], ["Ti", 0.5477, 0.7416, 0.8795], ["O", 0.351, 0.3605, 0.9033], ["Sn", 0.405, 0.295, 0.7274], ["O", 0.147, 0.009, 0.6919], ["Ti", 0.8277, 0.9943, 0.6662], ["O", 0.8587, 0.3972, 0.9127], ["O", 0.5157, 0.9876, 0.9598], ["Sn", 0.6969, 0.9821, 0.9341], ["O", 0.0154, 0.9054, 0.7927], ["Sn", 0.3433, 0.6768, 0.6862], ["O", 0.7611, 0.5143, 0.7602], ["O", 0.3579, 0.6684, 0.645], ["Sn", 0.8249, 0.8781, 0.7781], ["Ti", 0.2922, 0.6592, 0.7946], ["O", 0.7177, 0.7087, 0.8043], ["Sn", 0.8472, 0.1671, 0.7693], ["Ti", 0.8223, 0.4073, 0.8527], ["Ti", 0.5506, 0.5768, 0.7761], ["O", 0.2059, 0.542, 0.7638], ["Ti", 0.2031, 0.098, 0.789], ["O", 0.1661, 0.4319, 0.9092], ["O", 0.2256, 0.9942, 0.8207], ["O", 0.7066, 0.8306, 0.6432], ["O", 0.2198, 0.5406, 0.8261], ["O", 0.8789, 0.0575, 0.799], ["O", 0.1646, 0.352, 0.9607], ["O", 0.9941, 0.0302, 0.6419], ["O", 0.5043, 0.5236, 0.9618], ["O", 0.8342, 0.1568, 0.9595], ["O", 0.7856, 0.1263, 0.644], ["Sn", 0.2902, 0.9716, 0.6709], ["O", 0.1556, 0.0838, 0.9075], ["O", 0.2022, 0.493, 0.7015], ["O", 0.9653, 0.1765, 0.9103], ["O", 0.4299, 0.4541, 0.7504], ["O", 0.6614, 0.3186, 0.9597], ["O", 0.947, 0.9406, 0.7419], ["O", 0.7064, 0.542, 0.9156], ["O", 0.5344, 0.6632, 0.6927], ["O", 0.1736, 0.3197, 0.6426], ["O", 0.8008, 0.853, 0.6934], ["O", 0.1372, 0.8489, 0.6419], ["Ti", 0.1415, 0.2361, 0.8949], ["O", 0.7209, 0.9758, 0.7531], ["Sn", 0.6886, 0.691, 0.9393], ["O", 0.6507, 0.9065, 0.8606], ["Ti", 0.1052, 0.4356, 0.7338], ["O", 0.4365, 0.8073, 0.7185], ["O", 0.5309, 0.2787, 0.9068], ["O", 0.6767, 0.836, 0.9649], ["O", 0.3541, 0.0016, 0.9183], ["O", 0.2238, 0.1416, 0.7461], ["Ti", 0.6975, 0.5737, 0.8311], ["Sn", 0.9179, 0.4912, 0.779], ["Sn", 0.6316, 0.8401, 0.7199], ["O", 0.45, 0.6466, 0.7916], ["O", 0.3142, 0.2882, 0.6895], ["O", 0.6527, 0.1168, 0.9117], ["O", 0.5814, 0.4193, 0.6976], ["O", 0.3948, 0.1649, 0.7891], ["O", 0.1938, 0.8458, 0.9588], ["Sn", 0.3367, 0.8189, 0.9339], ["O", 0.3649, 0.85, 0.8003], ["O", 0.0051, 0.4877, 0.8602], ["Ti", 0.0669, 0.0688, 0.7206], ["O", 0.8463, 0.6096, 0.6956], ["Ti", 0.4118, 0.0205, 0.8152], ["Ti", 0.4818, 0.3205, 0.6651], ["Ti", 0.1854, 0.6353, 0.8703], ["O", 0.001, 0.5164, 0.6456], ["O", 0.3119, 0.158, 0.6439], ["O", 0.6175, 0.2908, 0.6449], ["O", 0.7714, 0.2906, 0.6972]]}, "structure_after_r2scan": {"lattice_angstrom": [[9.567, 5.524, 0.0], [-9.567, 5.524, 0.0], [0.0, 0.0, 46.403]], "sites_fractional": [["Ga", 0.9998, 0.5027, 0.6066], ["Ga", 0.1635, 0.8339, 0.6025], ["Ga", 0.9979, 0.0008, 0.6028], ["Ga", 0.1663, 0.3346, 0.6036], ["Ga", 0.334, 0.6673, 0.6067], ["Ga", 0.3297, 0.1652, 0.603], ["Ga", 0.501, 0.5003, 0.6051], ["Ga", 0.6682, 0.8337, 0.6048], ["Ga", 0.4965, 0.9972, 0.6058], ["Ga", 0.6631, 0.3308, 0.6049], ["Ga", 0.8319, 0.6675, 0.6038], ["Ga", 0.83, 0.1651, 0.6048], ["N", 0.1678, 0.6675, 0.5913], ["N", 0.3329, 1.0, 0.5906], ["N", 0.1656, 0.167, 0.5896], ["N", 0.3351, 0.5014, 0.5914], ["N", 0.5011, 0.8341, 0.5917], ["N", 0.4977, 0.3325, 0.5908], ["N", 0.6648, 0.6657, 0.5907], ["N", 0.8317, 0.0012, 0.5899], ["N", 0.6629, 0.1647, 0.5913], ["N", 0.8303, 0.498, 0.5915], ["N", 0.9967, 0.8337, 0.5897], ["N", 0.9975, 0.3345, 0.592], ["Ga", 0.1672, 0.6662, 0.5492], ["Ga", 0.334, 0.0001, 0.5486], ["Ga", 0.1666, 0.1668, 0.5481], ["Ga", 0.3342, 0.5008, 0.5492], ["Ga", 0.5002, 0.8335, 0.5494], ["Ga", 0.5001, 0.3337, 0.5488], ["Ga", 0.6663, 0.6666, 0.5488], ["Ga", 0.8328, 0.0002, 0.5485], ["Ga", 0.6659, 0.1661, 0.5491], ["Ga", 0.8331, 0.4995, 0.5492], ["Ga", 0.9993, 0.8334, 0.5481], ["Ga", 0.9993, 0.3336, 0.5494], ["N", 0.0, 0.5, 0.5349], ["N", 0.1667, 0.8333, 0.5349], ["N", 0.0, 0.0, 0.5349], ["N", 0.1667, 0.3333, 0.5349], ["N", 0.3333, 0.6667, 0.5349], ["N", 0.3333, 0.1667, 0.5349], ["N", 0.5, 0.5, 0.5349], ["N", 0.6667, 0.8333, 0.5349], ["N", 0.5, 0.0, 0.5349], ["N", 0.6667, 0.3333, 0.5349], ["N", 0.8333, 0.6667, 0.5349], ["N", 0.8333, 0.1667, 0.5349], ["Ga", 0.0, 0.5, 0.4927], ["Ga", 0.1667, 0.8333, 0.4927], ["Ga", 0.0, 0.0, 0.4927], ["Ga", 0.1667, 0.3333, 0.4927], ["Ga", 0.3333, 0.6667, 0.4927], ["Ga", 0.3333, 0.1667, 0.4927], ["Ga", 0.5, 0.5, 0.4927], ["Ga", 0.6667, 0.8333, 0.4927], ["Ga", 0.5, 0.0, 0.4927], ["Ga", 0.6667, 0.3333, 0.4927], ["Ga", 0.8333, 0.6667, 0.4927], ["Ga", 0.8333, 0.1667, 0.4927], ["N", 0.1667, 0.6667, 0.4789], ["N", 0.3333, 1.0, 0.4789], ["N", 0.1667, 0.1667, 0.4789], ["N", 0.3333, 0.5, 0.4789], ["N", 0.5, 0.8333, 0.4789], ["N", 0.5, 0.3333, 0.4789], ["N", 0.6667, 0.6667, 0.4789], ["N", 0.8333, 1.0, 0.4789], ["N", 0.6667, 0.1667, 0.4789], ["N", 0.8333, 0.5, 0.4789], ["N", 0.0, 0.8333, 0.4789], ["N", 1.0, 0.3333, 0.4789], ["Ga", 0.1667, 0.6667, 0.4367], ["Ga", 0.3333, 1.0, 0.4367], ["Ga", 0.1667, 0.1667, 0.4367], ["Ga", 0.3333, 0.5, 0.4367], ["Ga", 0.5, 0.8333, 0.4367], ["Ga", 0.5, 0.3333, 0.4367], ["Ga", 0.6667, 0.6667, 0.4367], ["Ga", 0.8333, 1.0, 0.4367], ["Ga", 0.6667, 0.1667, 0.4367], ["Ga", 0.8333, 0.5, 0.4367], ["Ga", 0.0, 0.8333, 0.4367], ["Ga", 1.0, 0.3333, 0.4367], ["N", 0.0, 0.5, 0.4229], ["N", 0.1667, 0.8333, 0.4229], ["N", 0.0, 0.0, 0.4229], ["N", 0.1667, 0.3333, 0.4229], ["N", 0.3333, 0.6667, 0.4229], ["N", 0.3333, 0.1667, 0.4229], ["N", 0.5, 0.5, 0.4229], ["N", 0.6667, 0.8333, 0.4229], ["N", 0.5, 0.0, 0.4229], ["N", 0.6667, 0.3333, 0.4229], ["N", 0.8333, 0.6667, 0.4229], ["N", 0.8333, 0.1667, 0.4229], ["Ga", 0.0, 0.5, 0.3808], ["Ga", 0.1667, 0.8333, 0.3808], ["Ga", 0.0, 0.0, 0.3808], ["Ga", 0.1667, 0.3333, 0.3808], ["Ga", 0.3333, 0.6667, 0.3808], ["Ga", 0.3333, 0.1667, 0.3808], ["Ga", 0.5, 0.5, 0.3808], ["Ga", 0.6667, 0.8333, 0.3808], ["Ga", 0.5, 0.0, 0.3808], ["Ga", 0.6667, 0.3333, 0.3808], ["Ga", 0.8333, 0.6667, 0.3808], ["Ga", 0.8333, 0.1667, 0.3808], ["N", 0.1667, 0.6667, 0.367], ["N", 0.3333, 1.0, 0.367], ["N", 0.1667, 0.1667, 0.367], ["N", 0.3333, 0.5, 0.367], ["N", 0.5, 0.8333, 0.367], ["N", 0.5, 0.3333, 0.367], ["N", 0.6667, 0.6667, 0.367], ["N", 0.8333, 1.0, 0.367], ["N", 0.6667, 0.1667, 0.367], ["N", 0.8333, 0.5, 0.367], ["N", 0.0, 0.8333, 0.367], ["N", 1.0, 0.3333, 0.367], ["H", 0.3333, 1.0, 0.345], ["H", 0.1667, 0.1667, 0.345], ["H", 0.3333, 0.5, 0.345], ["H", 0.5, 0.8333, 0.345], ["H", 0.6667, 0.6667, 0.345], ["H", 0.6667, 0.1667, 0.345], ["H", 0.8333, 0.5, 0.345], ["H", 0.0, 0.8333, 0.345], ["H", 1.0, 0.3333, 0.345], ["Ga", 0.9985, 0.4989, 0.0003], ["Ga", 0.1689, 0.8348, 0.9985], ["Ga", 0.0064, 0.0006, 0.9997], ["Ga", 0.1674, 0.3347, 1.0], ["Ga", 0.3342, 0.6655, 0.999], ["Ga", 0.3369, 0.1682, 0.9993], ["Ga", 0.5013, 0.5026, 0.0007], ["Ga", 0.668, 0.8346, 0.004], ["Ga", 0.5017, 0.9991, 0.9997], ["Ga", 0.6667, 0.3317, 0.0002], ["Ga", 0.8352, 0.667, 0.0014], ["Ga", 0.8345, 0.1657, 0.9996], ["N", 0.1671, 0.6665, 0.0126], ["N", 0.3358, 0.0011, 0.0135], ["N", 0.1717, 0.1704, 0.0135], ["N", 0.3338, 0.5011, 0.014], ["N", 0.4977, 0.832, 0.0144], ["N", 0.5019, 0.335, 0.0134], ["N", 0.6686, 0.6668, 0.015], ["N", 0.84, 0.0029, 0.014], ["N", 0.668, 0.1659, 0.0136], ["N", 0.8322, 0.4983, 0.0142], ["N", 0.003, 0.8323, 0.0139], ["N", 0.9996, 0.3325, 0.0136], ["Ga", 0.1669, 0.6671, 0.0552], ["Ga", 0.3336, 0.0001, 0.0555], ["Ga", 0.1678, 0.1675, 0.0556], ["Ga", 0.3332, 0.5004, 0.0558], ["Ga", 0.4985, 0.833, 0.0562], ["Ga", 0.5, 0.3333, 0.0557], ["Ga", 0.6669, 0.6661, 0.0566], ["Ga", 0.8355, 0.0015, 0.0561], ["Ga", 0.6668, 0.1664, 0.0557], ["Ga", 0.8331, 0.4996, 0.0561], ["Ga", 0.0009, 0.8334, 0.0558], ["Ga", 0.9999, 0.3331, 0.0557], ["N", 0.0, 0.5, 0.0698], ["N", 0.1667, 0.8333, 0.0698], ["N", 0.0, 0.0, 0.0698], ["N", 0.1667, 0.3333, 0.0698], ["N", 0.3333, 0.6667, 0.0698], ["N", 0.3333, 0.1667, 0.0698], ["N", 0.5, 0.5, 0.0698], ["N", 0.6667, 0.8333, 0.0698], ["N", 0.5, 0.0, 0.0698], ["N", 0.6667, 0.3333, 0.0698], ["N", 0.8333, 0.6667, 0.0698], ["N", 0.8333, 0.1667, 0.0698], ["Ga", 0.0, 0.5, 0.1119], ["Ga", 0.1667, 0.8333, 0.1119], ["Ga", 0.0, 0.0, 0.1119], ["Ga", 0.1667, 0.3333, 0.1119], ["Ga", 0.3333, 0.6667, 0.1119], ["Ga", 0.3333, 0.1667, 0.1119], ["Ga", 0.5, 0.5, 0.1119], ["Ga", 0.6667, 0.8333, 0.1119], ["Ga", 0.5, 0.0, 0.1119], ["Ga", 0.6667, 0.3333, 0.1119], ["Ga", 0.8333, 0.6667, 0.1119], ["Ga", 0.8333, 0.1667, 0.1119], ["N", 0.1667, 0.6667, 0.1257], ["N", 0.3333, 1.0, 0.1257], ["N", 0.1667, 0.1667, 0.1257], ["N", 0.3333, 0.5, 0.1257], ["N", 0.5, 0.8333, 0.1257], ["N", 0.5, 0.3333, 0.1257], ["N", 0.6667, 0.6667, 0.1257], ["N", 0.8333, 1.0, 0.1257], ["N", 0.6667, 0.1667, 0.1257], ["N", 0.8333, 0.5, 0.1257], ["N", 0.0, 0.8333, 0.1257], ["N", 1.0, 0.3333, 0.1257], ["Ga", 0.1667, 0.6667, 0.1679], ["Ga", 0.3333, 1.0, 0.1679], ["Ga", 0.1667, 0.1667, 0.1679], ["Ga", 0.3333, 0.5, 0.1679], ["Ga", 0.5, 0.8333, 0.1679], ["Ga", 0.5, 0.3333, 0.1679], ["Ga", 0.6667, 0.6667, 0.1679], ["Ga", 0.8333, 1.0, 0.1679], ["Ga", 0.6667, 0.1667, 0.1679], ["Ga", 0.8333, 0.5, 0.1679], ["Ga", 0.0, 0.8333, 0.1679], ["Ga", 1.0, 0.3333, 0.1679], ["N", 0.0, 0.5, 0.1817], ["N", 0.1667, 0.8333, 0.1817], ["N", 0.0, 0.0, 0.1817], ["N", 0.1667, 0.3333, 0.1817], ["N", 0.3333, 0.6667, 0.1817], ["N", 0.3333, 0.1667, 0.1817], ["N", 0.5, 0.5, 0.1817], ["N", 0.6667, 0.8333, 0.1817], ["N", 0.5, 0.0, 0.1817], ["N", 0.6667, 0.3333, 0.1817], ["N", 0.8333, 0.6667, 0.1817], ["N", 0.8333, 0.1667, 0.1817], ["Ga", 0.0, 0.5, 0.2239], ["Ga", 0.1667, 0.8333, 0.2239], ["Ga", 0.0, 0.0, 0.2239], ["Ga", 0.1667, 0.3333, 0.2239], ["Ga", 0.3333, 0.6667, 0.2239], ["Ga", 0.3333, 0.1667, 0.2239], ["Ga", 0.5, 0.5, 0.2239], ["Ga", 0.6667, 0.8333, 0.2239], ["Ga", 0.5, 0.0, 0.2239], ["Ga", 0.6667, 0.3333, 0.2239], ["Ga", 0.8333, 0.6667, 0.2239], ["Ga", 0.8333, 0.1667, 0.2239], ["N", 0.1667, 0.6667, 0.2377], ["N", 0.3333, 1.0, 0.2377], ["N", 0.1667, 0.1667, 0.2377], ["N", 0.3333, 0.5, 0.2377], ["N", 0.5, 0.8333, 0.2377], ["N", 0.5, 0.3333, 0.2377], ["N", 0.6667, 0.6667, 0.2377], ["N", 0.8333, 1.0, 0.2377], ["N", 0.6667, 0.1667, 0.2377], ["N", 0.8333, 0.5, 0.2377], ["N", 0.0, 0.8333, 0.2377], ["N", 1.0, 0.3333, 0.2377], ["H", 0.3333, 1.0, 0.2597], ["H", 0.1667, 0.1667, 0.2597], ["H", 0.3333, 0.5, 0.2597], ["H", 0.5, 0.8333, 0.2597], ["H", 0.6667, 0.6667, 0.2597], ["H", 0.6667, 0.1667, 0.2597], ["H", 0.8333, 0.5, 0.2597], ["H", 0.0, 0.8333, 0.2597], ["H", 1.0, 0.3333, 0.2597], ["O", 0.8472, 0.6796, 0.6436], ["O", 0.0133, 0.1338, 0.6907], ["O", 0.6031, 0.1734, 0.8043], ["O", 0.5938, 0.6144, 0.8612], ["O", 0.5074, 0.8499, 0.913], ["O", 0.4571, 0.0488, 0.8531], ["Sn", 0.0113, 0.6755, 0.667], ["O", 0.5169, 0.6161, 0.9116], ["O", 0.8881, 0.6979, 0.8424], ["O", 0.0565, 0.0038, 0.9621], ["Sn", 0.1056, 0.3482, 0.8219], ["O", 0.1897, 0.7014, 0.9067], ["Ti", 0.7981, 0.4745, 0.9386], ["O", 0.019, 0.2694, 0.7435], ["O", 0.1872, 0.785, 0.8507], ["Sn", 0.6296, 0.0784, 0.8694], ["Sn", 0.6504, 0.1498, 0.6714], ["O", 0.4761, 0.9934, 0.6462], ["Sn", 0.3355, 0.4991, 0.935], ["Ti", 0.5486, 0.4608, 0.8902], ["Ti", 0.1956, 0.0257, 0.9388], ["O", 0.2112, 0.7654, 0.6864], ["O", 0.0853, 0.6839, 0.7942], ["O", 0.6723, 0.7404, 0.7514], ["O", 0.1944, 0.2623, 0.7993], ["O", 0.7677, 0.3067, 0.7632], ["O", 0.555, 0.2881, 0.7444], ["O", 0.697, 0.0099, 0.6895], ["O", 0.5668, 0.4623, 0.8028], ["Sn", 0.7596, 0.4343, 0.7223], ["O", 0.7513, 0.864, 0.9123], ["O", 0.9615, 0.4768, 0.961], ["O", 0.9657, 0.3571, 0.7977], ["O", 0.4673, 0.1428, 0.6882], ["O", 0.7893, 0.4573, 0.8143], ["O", 0.6649, 0.4367, 0.8623], ["Ti", 0.5105, 0.1656, 0.9319], ["O", 0.7877, 0.2457, 0.854], ["Sn", 0.9862, 0.3407, 0.9342], ["Sn", 0.0698, 0.8146, 0.8223], ["O", 0.3555, 0.1653, 0.959], ["O", 0.1144, 0.256, 0.8566], ["O", 0.3314, 0.6635, 0.9582], ["Sn", 0.6978, 0.6624, 0.6721], ["O", 0.5389, 0.4897, 0.6449], ["Ti", 0.1573, 0.1825, 0.6632], ["O", 0.3784, 0.6866, 0.869], ["O", 0.8191, 0.6496, 0.9617], ["O", 0.9784, 0.5113, 0.7363], ["Ti", 0.6044, 0.3177, 0.7849], ["Ti", 0.5511, 0.7552, 0.8798], ["O", 0.3501, 0.3713, 0.9016], ["Sn", 0.4075, 0.3172, 0.7285], ["O", 0.1551, 0.9973, 0.6915], ["Ti", 0.8347, 0.9961, 0.6658], ["O", 0.8596, 0.4058, 0.9121], ["O", 0.5155, 0.9943, 0.9597], ["Sn", 0.6919, 0.9872, 0.9347], ["O", 0.0227, 0.9287, 0.7941], ["Sn", 0.3507, 0.6781, 0.686], ["O", 0.7641, 0.5282, 0.7605], ["O", 0.363, 0.6702, 0.6447], ["Sn", 0.832, 0.8959, 0.7779], ["Ti", 0.2942, 0.6784, 0.7959], ["O", 0.7233, 0.7267, 0.8041], ["Sn", 0.8485, 0.1841, 0.7692], ["Ti", 0.8253, 0.421, 0.8528], ["Ti", 0.5515, 0.5965, 0.7774], ["O", 0.2135, 0.5657, 0.7648], ["Ti", 0.2079, 0.1168, 0.7893], ["O", 0.1653, 0.4402, 0.9091], ["O", 0.233, 0.0148, 0.8212], ["O", 0.7116, 0.8343, 0.6433], ["O", 0.2193, 0.5532, 0.8265], ["O", 0.8808, 0.0746, 0.7986], ["O", 0.1651, 0.3575, 0.9604], ["O", 0.0, 0.0335, 0.642], ["O", 0.5026, 0.5281, 0.9614], ["O", 0.8341, 0.1614, 0.9591], ["O", 0.7961, 0.1327, 0.6442], ["Sn", 0.3024, 0.9699, 0.6705], ["O", 0.1585, 0.0945, 0.9071], ["O", 0.2095, 0.4978, 0.7022], ["O", 0.9664, 0.1862, 0.9093], ["O", 0.4296, 0.4745, 0.751], ["O", 0.6604, 0.3236, 0.9594], ["O", 0.9533, 0.9364, 0.742], ["O", 0.709, 0.5528, 0.9148], ["O", 0.5397, 0.6674, 0.6927], ["O", 0.1758, 0.3221, 0.6428], ["O", 0.8056, 0.8563, 0.6933], ["O", 0.1456, 0.8524, 0.6417], ["Ti", 0.142, 0.2452, 0.8942], ["O", 0.7341, 0.9937, 0.7515], ["Sn", 0.6874, 0.6974, 0.9391], ["O", 0.6542, 0.9211, 0.8609], ["Ti", 0.1115, 0.4552, 0.7349], ["O", 0.4452, 0.8191, 0.7167], ["O", 0.5316, 0.2899, 0.907], ["O", 0.6728, 0.8393, 0.9648], ["O", 0.3534, 0.0092, 0.9179], ["O", 0.2271, 0.154, 0.7459], ["Ti", 0.7046, 0.5935, 0.8315], ["Sn", 0.9236, 0.5106, 0.7795], ["Sn", 0.6384, 0.8501, 0.7195], ["O", 0.454, 0.6678, 0.7932], ["O", 0.3189, 0.2866, 0.6898], ["O", 0.6524, 0.125, 0.9117], ["O", 0.5859, 0.4294, 0.6975], ["O", 0.3998, 0.1864, 0.7896], ["O", 0.1943, 0.8529, 0.9589], ["Sn", 0.3354, 0.8262, 0.934], ["O", 0.3717, 0.8731, 0.7992], ["O", 0.0074, 0.505, 0.8601], ["Ti", 0.0772, 0.056, 0.7194], ["O", 0.8515, 0.6161, 0.6956], ["Ti", 0.4192, 0.0416, 0.8148], ["Ti", 0.4886, 0.3207, 0.6655], ["Ti", 0.1898, 0.6495, 0.8698], ["O", 0.0039, 0.5216, 0.6454], ["O", 0.3174, 0.1629, 0.6438], ["O", 0.6254, 0.295, 0.6447], ["O", 0.7759, 0.3007, 0.6975]]}, "definitions": "The barrier for holes is the channel's valence edge less the insulator's, and that for electrons is the insulator's conduction edge less the channel's. By our own rule, the glass's valence edge passes over one filled level for every 20 anions, which in oxides usually puts it 0.2 to 0.7 eV under the highest, and with nitrogen can put it further. Its conduction edge passes over up to as many empty levels that are spread over fewer than ten atoms.", "run_times": ["r²SCAN and HSE06 on the channel's crystal (4 atoms): 11 s on 16 vCPUs (Intel Xeon).", "melt, quench and vibrations of the glass with PET-MAD, 6 runs (108 atoms): 1,410 to 3,450 s each on 4 vCPUs (AMD EPYC).", "r²SCAN relaxation of the glass in the DFT code, 6 runs (108 atoms): 297 to 1,171 s each on 16 vCPUs (Intel Xeon).", "levels of the glass in the DFT code, once with HSE06 and twice with dielectric-dependent PBE0, 6 runs (108 atoms): 498 to 1,029 s each on 16 vCPUs (Intel Xeon).", "melt and quench of the insulator on the channel with PET-MAD, 10 runs (291 atoms): 561 to 1,327 s each on 16 vCPUs (AMD EPYC, Intel Xeon).", "r²SCAN relaxation of the stack in the DFT code, 10 runs (381 atoms): 349 to 1,211 s each on 16 vCPUs (Intel Xeon)."]}